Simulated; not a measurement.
{"formula": "Ca6Pd2Si", "space_group": "P-62m", "property": "Bader charges", "method": {"name": "r²SCAN, with Bader's analysis of the density", "program": "our DFT code", "known_error": "In our tests on over 100 crystals, our DFT code's and VASP's mean charges of an element differed by 0.01 e in the median, and by about 0.3 e at most, in perchlorates, where our DFT code's match a calculation with all the electrons."}, "notes": ["A Bader charge is not an oxidation state: in a salt it's usually smaller, and in an alloy it also counts how the atoms share the space.", "Our own script averages the atoms' charges, and gives any maximum of the density on a bond between two like atoms of a non-metal or metalloid to those atoms.", "Electrons between the atoms, as in an electride, count as an atom's unless the density has a maximum there."], "values": {"mean_charges_e": {"Ca": 1.27, "Pd": -2.45, "Si": -2.7}, "mean_basin_volumes_Å3": {"Ca": 16.7, "Pd": 48.7, "Si": 49.6}}, "structure": {"cell": {"a": 7.819, "c": 4.669}, "sites": [["Ca", "3f", 0.2592, 0, 0], ["Ca", "3g", 0.5909, 0, 0.5], ["Pd", "2c", "1/3", "2/3", 0], ["Si", "1b", 0, 0, 0.5]], "relaxed_in": "r²SCAN", "starting_structure": "a calculated one from the Open Quantum Materials Database"}, "ground_state": {"method": "r²SCAN", "program": "our DFT code", "energy_above_hull_meV_per_atom": 75, "magnetic_order": "none"}, "run_times": {"this_property": ["Our DFT code, r²SCAN single point with Bader charges (9 atoms, 539 k-points): 18 s on 4 vCPUs (AMD EPYC)."]}}